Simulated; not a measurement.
{"title": "Electromigration barriers: the Al vacancy on Al3Lu(100)", "crystal": {"formula": "Al3Lu", "structure": "L12", "space group": "Pm-3m (221)", "r²SCAN conventional cell's edges in Å, and its angles": [4.16, 4.16, 4.16, 90.0, 90.0, 90.0]}, "face": "An ideal cut, bare and relaxed, with no search for a reconstruction or segregation. It has Al and Lu outermost. Of this plane's 2 ideal cuts it's the lowest in r²SCAN, at the exact composition. Those cuts are all between whole layers. A face with only part of its top layer wasn't among them, and can be lower.", "method": "Plane-wave PAW DFT, in a periodic slab of 80 atoms, 8.5 Å thick, with its lowest layers held, about 15 Å of vacuum and a dipole correction, at the perfect crystal's lattice at 0 K, with no spin–orbit coupling or zero-point energy. The learned potential PET-MAD proposed the starting structures, and gives none of the values. Structures and vibrations are r²SCAN's, without spin, with 0.25 eV of Gaussian smearing and k-points about 0.19 Å⁻¹ apart. Energies are single points on an interpolated mesh that is twice as fine, extrapolated from 0.15 eV of smearing to none, each with a search for lower electronic and magnetic states at 0.27 Å⁻¹. PBEsol and RPBE take those structures, scaled to their own volumes of the crystal. The smooth cutoff's middle is 360 eV in r²SCAN and 360 eV in the others. The vibrations of the saddle of hop 3 were run separately, in 6 minutes on an H100, and aren't among its listed runs.", "lab_check": "This method missed its lab check. The main method differed from 11 measured barriers of a metal's own adatom, on faces of Al, Cu, Ir, Rh and W, by 22% on average (9 too high), and gave no value for 1 more. Our limit for passing is 20%. Vacancies, formation energies and compounds' faces are unchecked.", "our_tests": "In r²SCAN, on pure metals, larger slabs moved 47 defects' easiest barriers on average by 5% of their mean size (0.29 eV at most, and 8 by over 10%), their formation energies by 10% (0.22 eV, and 22), and 39 activation energies by 4% (0.28 eV, and 7). Denser k-points moved barriers and activation energies by under 1% on average, and δD's prefactor by up to twofold. Compounds' faces weren't tested so. A search can miss a lower form or route. ", "about": "As this defect travels it carries 1 Al atom the other way. A migration barrier is the highest saddle of the lowest route found on which the defect advances without end, over the lowest form that has the same atoms, which needn't lie on that route. How much it carries depends on its number too, so the activation energy adds its formation energy, with atoms taken from or given to the bulk. That is an effective energy at 300 °C, with the chemical potentials that the bulk's single defects set at the exact composition. δD is its number per area in equilibrium, with its vibrations' entropy, times its diffusion coefficient and an atom's volume, on a terrace with no steps or thermal expansion. Neither δD nor the activation energy is given where it forms for under 0.15 eV in this slab, since a face with so cheap a defect wouldn't stay as it was cut. Rates are from classical harmonic transition-state theory, with the forms in equilibrium with each other, and are poor for barriers under about 0.15 eV. All methods use r²SCAN's vibrations of all the free atoms, in which any mode under 0.7 THz counts as that, but for a saddle's unstable one. Diffusion is that of a walk on the listed hops. A hop with no prefactor of its own takes that of r²SCAN's limiting one, and a form with no vibrations of its own takes the entropy of r²SCAN's lowest. The walk's count of parallel paths can be threefold off. The temperatures stand for a working chip, an accelerated test and the hottest step in making its wiring, at zero pressure. The current's force isn't calculated here. Lengths are in Å, volumes in Å³, charges in e and moments in μB. Bader charges are rough, and are left out where the program found their basins unstable.", "search": {"about": "The potential tried hops of near atoms of either element into an empty site, and of two in a chain where one alone fell back. The defect had to stay within about 5 Å across, with at most three further misplaced atoms or empty sites, and no deeper than 1.6 Å. That width left out its displaced neighbours. A second search, from another seed, went on from the first. It sought no saddle over 7 eV. r²SCAN screened the likely hops by single points, and refined the lowest routes by climbing-image elastic bands.", "on the potential": {"forms": 3, "elastic bands": 6}, "in r²SCAN": {"single points": 6, "relaxations": 4, "elastic bands": 5}}, "supercell": [[8.3198, -8.3198, 0.0], [8.3198, 8.3198, 0.0], [0.0, 0.0, 23.0]], "top layers of the clean face, in r²SCAN": {"Al": {"mean Bader charge": -0.9}, "Lu": {"mean Bader charge": 1.29}}, "forms, with energies over each method's lowest": [{"form": 1, "energy, eV": {"r²SCAN": 0.0, "PBEsol": 0.0, "RPBE": 0.0}, "in r²SCAN": {"parts": [{"part": "Al vacancy", "site's depth under the top": 0.2, "neighbours": {"Al": "4 at 2.79", "Lu": "4 at 2.95"}, "neighbours in the perfect cell": {"Al": "4 at 2.82", "Lu": "4 at 2.95"}, "neighbours' mean Bader charges": {"Al": -0.48, "Lu": 1.24}}], "structure": {"elements, in order": "Al24Lu8Al31Lu16", "positions": [[2.08, 2.08, 6.5], [2.08, 0.0, 8.58], [8.3198, -6.2399, 8.58], [6.2399, -2.08, 6.5], [6.2399, -4.1599, 8.58], [4.1599, -2.08, 8.58], [6.2399, 2.08, 6.5], [6.2399, 0.0, 8.58], [4.1599, 2.08, 8.58], [6.2399, 6.2399, 6.5], [6.2399, 4.1599, 8.58], [12.4798, -2.08, 8.58], [10.3998, -2.08, 6.5], [10.3998, -4.1599, 8.58], [8.3198, -2.08, 8.58], [10.3998, 2.08, 6.5], [10.3998, 0.0, 8.58], [8.3198, 2.08, 8.58], [2.08, -2.08, 6.5], [10.3998, 4.1599, 8.58], [8.3198, 6.2399, 8.58], [6.2399, -6.2399, 6.5], [14.5597, 0.0, 8.58], [12.4798, 2.08, 8.58], [0.0, 0.0, 6.5], [4.1599, -4.1599, 6.5], [4.1599, 0.0, 6.5], [4.1599, 4.1599, 6.5], [8.3198, -4.1599, 6.5], [8.3198, 0.0, 6.5], [8.3198, 4.1599, 6.5], [12.4798, 0.0, 6.5], [2.0799, 2.0802, 10.6682], [2.0799, 0.0255, 12.8284], [8.3455, -6.2399, 12.8283], [6.2396, -2.0799, 10.6955], [6.238, -4.1562, 12.8054], [4.1633, -2.0819, 12.8051], [6.2401, -2.0797, 14.7374], [6.2341, 2.0801, 10.7131], [6.2419, -0.0035, 12.8052], [4.1346, 2.0803, 12.8284], [6.217, 2.08, 14.7119], [6.2398, 6.2398, 10.6955], [6.2419, 4.1632, 12.8052], [12.4835, -2.0781, 12.8053], [6.2407, 6.2397, 14.7374], [10.3999, -2.0859, 10.7134], [10.4001, -4.1858, 12.8285], [8.3161, -2.0779, 12.8054], [10.3994, -2.102, 14.7115], [10.3997, 2.0801, 10.7004], [10.3998, 0.0029, 12.8051], [8.323, 2.08, 12.8049], [10.4006, 2.0795, 14.7186], [2.0803, -2.0742, 10.713], [10.3999, 4.1568, 12.8049], [8.3167, 6.2379, 12.8053], [2.0799, -2.057, 14.7119], [6.2461, -6.2399, 10.7131], [14.558, -0.0039, 12.8053], [12.477, 2.08, 12.8051], [6.2619, -6.2396, 14.7115], [0.0016, 0.0011, 10.6898], [0.0011, 0.0016, 14.9519], [4.1604, -4.1599, 10.6875], [4.161, -4.1579, 14.9595], [4.1584, 0.0018, 10.6896], [4.1593, 0.0006, 14.9508], [4.1587, 4.1586, 10.6895], [4.1592, 4.1597, 14.952], [8.3211, -4.161, 10.69], [8.3212, -4.1616, 14.952], [8.3197, -0.0005, 10.6876], [8.3184, -0.0006, 14.9596], [8.3195, 4.1605, 10.6875], [8.319, 4.1605, 14.959], [12.4801, -0.0001, 10.6877], [12.4816, -0.002, 14.9593]]}}}, {"form": 2, "energy, eV": {"r²SCAN": 2.08, "PBEsol": 1.9, "RPBE": 1.8}, "in r²SCAN": {"parts": [{"part": "Al vacancy", "site's depth under the top": 0.2}, {"part": "Al on Lu's site", "site's depth under the top": 0.0}, {"part": "Lu on Al's site", "site's depth under the top": 0.2}], "the parts' distances from each other, from an antisite's lattice site": [2.95, 4.16, 2.95], "other atoms far off any site, with that distance": [["Lu", 0.72]]}}, {"form": 3, "energy, eV": {"r²SCAN": 2.57, "PBEsol": 2.32, "RPBE": 2.19}, "in r²SCAN": {"parts": [{"part": "Lu vacancy", "site's depth under the top": 0.0}, {"part": "Al on Lu's site", "site's depth under the top": 0.0}, {"part": "Lu on Al's site", "site's depth under the top": 0.2}, {"part": "Lu on Al's site", "site's depth under the top": 0.2}], "the parts' distances from each other, from an antisite's lattice site": [4.16, 2.95, 2.95, 2.95, 2.95, 4.16], "other atoms far off any site, with that distance": [["Lu", 0.67], ["Lu", 0.67]]}}], "hops, with energies likewise": [{"hop": 1, "from form": 2, "to form": 1, "moves": ["Al goes 2.76 Å, from Lu's site to Al's site", "Lu goes 2.62 Å, from Al's site to Lu's site"], "saddle, eV": {"r²SCAN": 2.14, "PBEsol": 1.91, "RPBE": 1.83}}, {"hop": 2, "from form": 1, "to form": 1, "moves": ["Al goes 4.12 Å, from Al's site to Al's site"], "saddle, eV": {"r²SCAN": 2.67, "PBEsol": 2.69, "RPBE": 2.39}, "r²SCAN Vineyard prefactor from form 1, THz": 110.0}, {"hop": 3, "from form": 3, "to form": 1, "moves": ["Al goes 3.02 Å, from Lu's site to Al's site", "Lu goes 2.81 Å, from Al's site to Lu's site", "Lu goes 2.65 Å, from Al's site to Lu's site"], "saddle, eV": {"r²SCAN": 2.77, "PBEsol": 2.49, "RPBE": 2.34}, "r²SCAN Vineyard prefactor from form 1, THz": 3200.0}], "directions": {"in any direction": {"the hops in one period of r²SCAN's route, each in some orientation and sense": [2], "limiting hop": {"r²SCAN": 2, "PBEsol": 3, "RPBE": 3}, "migration barrier, eV": {"r²SCAN": 2.67, "PBEsol": 2.49, "RPBE": 2.34, "spread": "0.34 eV, or 14% of their mean size"}, "activation energy, with its formation, eV": {"r²SCAN": 3.94, "PBEsol": 3.68, "RPBE": 3.43, "spread": "0.51 eV, or 14% of their mean size"}, "rates": {"r²SCAN unstable mode, i THz": 3.0, "r²SCAN Vineyard prefactor from form 1, in the fixed cell, THz": 110.0, "prefactor in a method with another limiting hop or lowest form, from r²SCAN's vibrations of those, as used, THz": {"PBEsol": 3200.0, "RPBE": 3200.0}, "log10 of the passages over one such saddle each way, per second, over the number of defects in the lowest form": {"100 °C": {"r²SCAN": -22.1}, "300 °C": {"r²SCAN": -9.5, "RPBE": -5.0}, "400 °C": {"r²SCAN": -6.0, "RPBE": -2.0}}}, "doubts": ["Some of these results are doubtful; see the notes after them."], "limiting saddle, in r²SCAN": {"moving atoms": [{"element": "Al", "off the straight line": 1.95, "neighbours": {"Lu": "2 at 2.82", "Al": "1 at 3.67"}, "Bader charge": -0.67, "moment": 0.44}], "structure": {"elements, in order": "Al24Lu8Al31Lu16", "positions": [[2.08, 2.08, 6.5], [2.08, 0.0, 8.58], [8.3198, -6.2399, 8.58], [6.2399, -2.08, 6.5], [6.2399, -4.1599, 8.58], [4.1599, -2.08, 8.58], [6.2399, 2.08, 6.5], [6.2399, 0.0, 8.58], [4.1599, 2.08, 8.58], [6.2399, 6.2399, 6.5], [6.2399, 4.1599, 8.58], [12.4798, -2.08, 8.58], [10.3998, -2.08, 6.5], [10.3998, -4.1599, 8.58], [8.3198, -2.08, 8.58], [10.3998, 2.08, 6.5], [10.3998, 0.0, 8.58], [8.3198, 2.08, 8.58], [2.08, -2.08, 6.5], [10.3998, 4.1599, 8.58], [8.3198, 6.2399, 8.58], [6.2399, -6.2399, 6.5], [14.5597, 0.0, 8.58], [12.4798, 2.08, 8.58], [0.0, 0.0, 6.5], [4.1599, -4.1599, 6.5], [4.1599, 0.0, 6.5], [4.1599, 4.1599, 6.5], [8.3198, -4.1599, 6.5], [8.3198, 0.0, 6.5], [8.3198, 4.1599, 6.5], [12.4798, 0.0, 6.5], [2.0888, 2.08, 10.7174], [2.0903, -0.0179, 12.8153], [8.3677, -6.2399, 12.8111], [6.2376, -2.0806, 10.7147], [6.2606, -4.1869, 12.7956], [4.1599, -2.1246, 12.7798], [6.2901, -2.1396, 14.691], [6.2311, 2.08, 10.7174], [6.2295, -0.0179, 12.8153], [4.1599, 2.08, 12.9936], [4.16, 2.08, 16.6618], [6.2376, 6.2405, 10.7147], [6.2295, 4.1778, 12.8153], [12.4798, -2.0353, 12.7797], [6.2901, 6.2995, 14.691], [10.4021, -2.0793, 10.7147], [10.4102, -4.142, 12.8153], [8.3199, -2.08, 12.7953], [10.3497, -2.0204, 14.691], [10.3842, 2.08, 10.7137], [10.3791, 0.027, 12.7956], [8.272, 2.0799, 12.8111], [10.3537, 2.08, 14.7114], [2.0823, -2.0806, 10.7147], [10.3791, 4.1329, 12.7956], [8.3199, 6.2399, 12.7953], [2.0298, -2.1395, 14.691], [6.2555, -6.2399, 10.7137], [14.5804, 0.027, 12.7956], [12.4798, 2.0799, 12.7995], [6.286, -6.2399, 14.7114], [0.0081, 0.0015, 10.6757], [0.0802, 0.04, 14.9697], [4.1599, -4.1749, 10.6804], [4.1599, -4.172, 14.9469], [4.1599, 0.0096, 10.7097], [4.16, -0.1869, 14.9898], [4.1599, 4.1503, 10.7096], [4.16, 4.3469, 14.9898], [8.3279, -4.1614, 10.6757], [8.4, -4.1999, 14.9697], [8.3118, 0.0015, 10.6757], [8.2398, 0.0399, 14.9697], [8.3118, 4.1584, 10.6757], [8.2397, 4.12, 14.9697], [12.4798, 0.015, 10.6804], [12.4798, 0.012, 14.9469]]}}, "notes_on_the_results": {"doubts": ["Hop 3's Vineyard prefactor from form 1 is 3200 THz, about a hundredfold or more from our hops' median. We haven't tested whether the harmonic approximation holds there, so the rates or diffusion that rest on it, in r²SCAN, PBEsol and RPBE, may be far off."]}}}, "for reference, copper's vacancy on (111), calculated alike": {"migration barrier, eV": {"r²SCAN": 0.74, "PBEsol": 0.75, "RPBE": 0.63}, "activation energy, with its formation, eV": {"r²SCAN": 1.61, "PBEsol": 1.68, "RPBE": 1.35}}, "doubts": ["Some of these results are doubtful; see the notes after them."], "notes_on_the_results": {"doubts": ["The search found other magnetic states, lower by up to 0.07 eV in r²SCAN. Their energies are used, but their structures weren't relaxed again. r²SCAN tends to overstate metals' magnetism."]}, "run_times": ["r²SCAN relaxation of the crystal, and its stresses in each functional, in the DFT code (4 atoms): 30 s on 16 vCPUs (AMD EPYC).", "r²SCAN relaxation of the clean face in the DFT code (10 atoms): 19 s on 16 vCPUs (Intel Xeon).", "r²SCAN relaxation (80 atoms): 17 s on 16 vCPUs (AMD EPYC).", "r²SCAN single point, with a search for lower electronic states, in the DFT code, 2 runs (79 to 80 atoms): 193 to 274 s each on 16 vCPUs (AMD EPYC).", "PBEsol single point, with a search for lower electronic states, in the DFT code, 3 runs (79 to 80 atoms): 92 to 440 s each on 16 vCPUs (AMD EPYC, Intel Xeon).", "RPBE single point, with a search for lower electronic states, in the DFT code (80 atoms): 113 s on 16 vCPUs (AMD EPYC 9R45).", "r²SCAN vibrations in the DFT code (80 atoms): 268 s on 16 vCPUs (AMD EPYC).", "search for forms and paths on a learned potential, 2 runs (79 atoms): 149 to 199 s each on 16 vCPUs (AMD EPYC).", "r²SCAN single points on proposed structures in the DFT code (79 atoms): 369 s on 16 vCPUs (Intel Xeon).", "r²SCAN relaxation, 4 runs (79 atoms): 11 to 16 s each on one H100.", "r²SCAN climbing-image elastic band in the DFT code, 5 runs (79 atoms): 29 to 35 s each on one H100.", "RPBE single point, with a search for lower electronic states, in the DFT code, 6 runs (79 atoms): 14 to 26 s each on one H100.", "r²SCAN single point, with a search for lower electronic states, in the DFT code, 5 runs (79 atoms): 32 to 69 s each on one H100.", "PBEsol single point, with a search for lower electronic states, in the DFT code, 4 runs (79 atoms): 14 to 21 s each on one H100.", "r²SCAN vibrations in the DFT code (79 atoms): 67 s on one H100.", "r²SCAN vibrations, for some of the atoms, in the DFT code, 2 runs (79 atoms): 56 to 80 s each on one H100."]}